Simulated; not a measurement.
{"defect": "interstitial O", "place": "0.6 Å into the amorphous SiO₂ from interface 2, the C face, (000-1), of 4H-SiC under nitrided SiO₂", "stack": "nitrided SiO₂ on the polar faces of 4H-SiC", "series": ["interstitial O in a stack of nitrided SiO₂ on the polar faces of 4H-SiC, by its depth at interface 2, the C face, (000-1), of 4H-SiC under nitrided SiO₂"], "model": "The clean cell has 283 atoms and is 11.1 × 11.1 Å in the plane. It repeats 15 Å of 4H-SiC and 12 Å of amorphous SiO₂, with no vacuum. In the plane the 4H-SiC has r²SCAN's lattice constant (a = 3.078 Å). The film is one small, fully bonded network of about 2.3 g/cm³, which stands in for the glass. It has five N atoms near interface 1, but its band edges and permittivity are taken as the pure oxide's. Interface 1 has six Si–O and five Si–N bonds to the film, with one C adatom on three Si. Interface 2 has three C–Si and three C–O bonds to the film, with eight threefold N atoms in place of C. The cell is one of 48 networks that were annealed by switching bonds under a model of springs, with three H atoms on chosen sorts of site. The learned potential PET-MAD relaxed the lowest, and r²SCAN chose among eight for a low energy, a clean gap, a small field in the channel and a usual density. The cell was aged until 47 anneals and pushes with PET-MAD proposed nothing that r²SCAN put 0.01 eV lower. r²SCAN then relaxed its atoms and its period. A real interface has many local structures, and this is only one.", "method": "Plane-wave PAW DFT in our DFT code, with waves that fade out about a cutoff of 510 eV and end at 561, the one k-point (¼, ¼, ¼) and 0.01 eV of Gaussian smearing. The meta-GGA r²SCAN and the screened hybrid HSE06 each relaxed all the atoms, at a fixed lattice. The learned potential PET-MAD, which knows no charge, relaxed 168 starts near this site and proposed 30 forms. Rough neutral single points, and then the relaxed states' orbitals, suggested which charges could be stable with the Fermi level between about -1.6 and 4.7 eV on HSE06's scale below. No charge past ±4 was tried, nor past ±2 in a cell that differs from the clean one only by an O atom or an added H. r²SCAN relaxed the likeliest forms, and some that were built by rule, with the charge +2, +1, 0, −1 or −2. In each charge that it held, it also relaxed any new form among the lowest two that another learned potential found from those forms and 32 or more distortions. That search had two rounds, whose starts and forms are counted together, repeats included. The second had more and other distortions, and handed up to twice as many forms to r²SCAN. HSE06 relaxed the lowest of them and further starts, with the charge +2, +1, 0, −1 or −2. Each charge's lowest state was then solved again, in every functional, with a free spin and a search for lower electronic states. A charge counts only if it stays at the defect. Its periodic images are removed by this study's own solution of Komsa and Pasquarello's model, with a Gaussian charge and a fitted dipole between layers of calculated permittivity, lined up at the far atoms. As a check, HSE06 relaxed each state again in a cell of twice the area, without that search. A layer's band edges are calculated apart, in the same functional on a k-mesh, and lined up by the potential at its inner atoms. They are the bulk material's, and lack a thin layer's confinement, though a monolayer's are those of the lone sheet. A crystal's have r²SCAN's shift from spin–orbit coupling, which nothing else has, and a glass's lie in the tails of its bands. No energy has vibrations or temperature.", "known_errors": "Against 10 measured levels of dangling bonds at Si and SiC under SiO₂, HSE06 was 0.58 eV off on average (28% of the gap). That failed our check, as it did no better between like cases than predicting no change. On Si its +1/0 levels were on average 0.31 eV too low (28%), and its 0/−1 levels 0.13 eV too high (12%). On SiC those of a C adatom over a second-layer C, which may not be the measured centre, were 2.01 eV too high (62%). On the hollow site, which was tried afterwards, its +1/0 level was 0.43 eV too low (13%), and its 0/−1 level 0.92 eV too high (28%). Against 46 measured levels of main-group defects in bulk crystals, placed in the middle of such stacks' channels, HSE06 gave a value for 43, and was 0.13 eV off on average (7% of the gap). That missed our marks, but beat predicting no change between like cases. Against 24 measured levels of transition metals placed likewise, HSE06 was 0.18 eV off on average (13% of the gap). That passed our check. Against 9 measured levels in insulators, which are less surely assigned, HSE06 gave a value for 7, and was 0.54 eV off on average (8% of the insulator's calculated gap), mostly too low. That missed our marks, but beat predicting no change between like cases. Against 36 measured valence offsets at insulators, HSE06 was 0.73 eV off on average (36% of their size), mostly too low. That missed our marks, but beat predicting no change between like cases. HSE06's isotropic hyperfine couplings were a median of 22% from 9 measured ones. That missed our marks, but beat predicting no change between like cases. A 4×4 k-mesh moved r²SCAN's formation energies of seven defects by up to 0.03 eV (about 1%) in a stack on Si that is 12 Å wide, and a Si vacancy's by 0.18 eV (about 5%) in one of 11 Å. The search for forms had one round unless the method says two, and it can miss a lower one, above all in a glass. After one round, a harder search put some charge over 0.1 eV lower in r²SCAN in 18 of 70 random defects, by 0.55 eV on average (19% of those formation energies) and up to 1.3. After two, a third round did so in 8 of 50 others, by 0.47 eV on average (23% of those formation energies) and up to 1.0. A state with fewer than two unpaired electrons had our DFT code's light search for lower electronic states, and its standard one lowered none of 180 such states. In 139 defects, VASP's r²SCAN levels on the same structures differed by 0.02 eV on average (0.8% of the first layer's HSE06 gap).", "notes": ["In HSE06 these atoms have left their sites in the clean stack, by up to 3.1 Å: in charge +2 and +1, C10 and O233. The energies and levels of such a charge include that rearrangement.", "In charge +2 and 0 the atoms ended in different forms in HSE06 and r²SCAN, so part of their difference is one of structure.", "In HSE06's charge −2 the defect's rebonding has left C37 short of a bond, about 4 Å away and 3.3 Å into the 4H-SiC from interface 2, the C face, (000-1), of 4H-SiC under nitrided SiO₂. A carrier on such an atom counts as staying at the defect, but the place given and the model of the images don't follow it there. ", "In HSE06's charge +2 and +1 the added atom has displaced one of the stack's own, which leaves O233 as the interstitial. ", "The defect may have further levels in its own layer's wider gap, since a charge whose orbital lies in the bands of 4H-SiC can't be kept on it here.", "In charge +2 it lies 1.1 Å into the 4H-SiC from interface 2, the C face, (000-1), of 4H-SiC under nitrided SiO₂.", "In charge +1 it lies 1.0 Å into the 4H-SiC from interface 2, the C face, (000-1), of 4H-SiC under nitrided SiO₂."], "conventions": "Edges, levels and orbitals count from each functional's own valence edge of 4H-SiC, where that layer comes nearest to the defect. A formation energy has the Fermi level there, and exchanges atoms with O₂ molecules. Atoms keep their numbers in the clean stack. The near atoms' places count from the defect's centre, with z across the layers. Each is at its periodic image nearest that, so a bond may cross the cell's edge. An IAO charge is an atom's charge in our DFT code's intrinsic atomic orbitals. A distortion includes any shift of whole layers against each other, which so small a cell can exaggerate.", "band_edges_eV": {"HSE06": {"4H-SiC": {"valence": 0.0, "conduction": 3.13}, "amorphous SiO₂": {"valence": -2.27, "conduction": 5.2}}, "HISS": {"4H-SiC": {"valence": 0.0, "conduction": 3.67}, "amorphous SiO₂": {"valence": -2.62, "conduction": 5.92}}, "TASK": {"4H-SiC": {"valence": 0.0, "conduction": 2.96}, "amorphous SiO₂": {"valence": -2.09, "conduction": 6.41}}, "r²SCAN": {"4H-SiC": {"valence": 0.0, "conduction": 2.6}, "amorphous SiO₂": {"valence": -1.84, "conduction": 4.52}}, "G₀W₀ from HSE06, in the bulk crystal, on HSE06's scale, with no like correction to the defect's levels": {"known_error": "G₀W₀'s edges aren't shown to be better than the hybrids'. It has no vertex terms or vibrations, its gap of Si is 1.41 eV, or 26% over the 1.12 measured at room temperature, and a start from r²SCAN made seven crystals' gaps 6 to 15% narrower.", "4H-SiC": {"valence": -0.68, "conduction": 3.01}}}, "lowest held charges as the Fermi level rises through the gap of 4H-SiC": {"HSE06": ["+2", "+1", "0", "−2"], "HISS": ["+2", "+1", "0", "−2"], "TASK": ["+2", "+1", "0", "−2"], "r²SCAN": ["+1", "0", "−2"]}, "charge_transition_levels": [{"charges": "+2/+1", "eV": {"HSE06": 0.17, "HISS": 0.21, "TASK": 0.09, "r²SCAN": -0.24}, "against 4H-SiC": {"in the gap": ["HSE06", "HISS", "TASK"], "under the valence edge": ["r²SCAN"]}, "in_HSE06": {"both_charges_can_be_the_lowest": true, "mass_weighted_distortion_angstrom_root_u": 4.7, "note": "The two charges differ in their bonds, so the distortion and any relaxation energy include that rebonding, which may have a barrier.", "from the edges of 4H-SiC, eV": {"over_valence": 0.17, "under_conduction": 2.97}, "from the edges of amorphous SiO₂, eV": {"over_valence": 2.44, "under_conduction": 5.03}, "at the fixed atoms of charge +2": {"vertical_level_eV": 2.25, "relaxation_energy_eV": 2.08}, "eV in a cell of twice the area": 0.02}}, {"charges": "+1/0", "eV": {"HSE06": 0.61, "HISS": 0.91, "TASK": 1.04, "r²SCAN": 0.59}, "against 4H-SiC": {"in the gap": ["HSE06", "HISS", "TASK", "r²SCAN"]}, "in_HSE06": {"both_charges_can_be_the_lowest": true, "mass_weighted_distortion_angstrom_root_u": 25.9, "note": "The two charges differ in their bonds, so the distortion and any relaxation energy include that rebonding, which may have a barrier.", "from the edges of 4H-SiC, eV": {"over_valence": 0.61, "under_conduction": 2.53}, "from the edges of amorphous SiO₂, eV": {"over_valence": 2.88, "under_conduction": 4.59}, "at the fixed atoms of charge +1": {"vertical_level_eV": 1.69, "relaxation_energy_eV": 1.09}, "eV in a cell of twice the area": 0.71}}, {"charges": "0/−1", "eV": {"HSE06": 3.03, "HISS": 3.38, "TASK": 2.17, "r²SCAN": 2.29}, "against 4H-SiC": {"in the gap": ["HSE06", "HISS", "TASK", "r²SCAN"]}, "in_HSE06": {"both_charges_can_be_the_lowest": false, "mass_weighted_distortion_angstrom_root_u": 7.7, "note": "The two charges differ in their bonds, so the distortion and any relaxation energy include that rebonding, which may have a barrier.", "from the edges of 4H-SiC, eV": {"over_valence": 3.03, "under_conduction": 0.1}, "from the edges of amorphous SiO₂, eV": {"over_valence": 5.3, "under_conduction": 2.17}, "at the fixed atoms of charge −1": {"vertical_level_eV": 0.47, "relaxation_energy_eV": 2.56}, "eV in a cell of twice the area": 3.04}}, {"charges": "0/−2", "eV": {"HSE06": 2.82, "HISS": 3.22, "TASK": 2.17, "r²SCAN": 2.23}, "against 4H-SiC": {"in the gap": ["HSE06", "HISS", "TASK", "r²SCAN"]}, "in_HSE06": {"both_charges_can_be_the_lowest": true, "mass_weighted_distortion_angstrom_root_u": 9.2, "note": "The two charges differ in their bonds, so the distortion and any relaxation energy include that rebonding, which may have a barrier.", "from the edges of 4H-SiC, eV": {"over_valence": 2.82, "under_conduction": 0.32}, "from the edges of amorphous SiO₂, eV": {"over_valence": 5.09, "under_conduction": 2.38}, "eV in a cell of twice the area": 2.87}}, {"charges": "−1/−2", "eV": {"HSE06": 2.6, "HISS": 3.06, "TASK": 2.17, "r²SCAN": 2.17}, "against 4H-SiC": {"in the gap": ["HSE06", "HISS", "TASK", "r²SCAN"]}, "in_HSE06": {"both_charges_can_be_the_lowest": false, "mass_weighted_distortion_angstrom_root_u": 2.6, "note": "The two charges differ in their bonds, so the distortion and any relaxation energy include that rebonding, which may have a barrier.", "from the edges of 4H-SiC, eV": {"over_valence": 2.6, "under_conduction": 0.53}, "from the edges of amorphous SiO₂, eV": {"over_valence": 4.87, "under_conduction": 2.6}, "at the fixed atoms of charge −1": {"vertical_level_eV": 3.41, "relaxation_energy_eV": 0.81}, "at the fixed atoms of charge −2": {"vertical_level_eV": 1.86, "relaxation_energy_eV": 0.74}, "eV in a cell of twice the area": 2.71}}], "U = E(q+1) + E(q−1) − 2E(q), in eV, by q": {"+1": {"HSE06": 0.44, "HISS": 0.69, "TASK": 0.95, "r²SCAN": 0.83}, "0": {"HSE06": 2.42, "HISS": 2.47, "TASK": 1.13, "r²SCAN": 1.7}, "−1": {"HSE06": -0.43, "HISS": -0.32, "TASK": 0.0, "r²SCAN": -0.12}}, "charge_states": [{"charge": "+2", "formation_energy_eV": {"HSE06": -2.9, "HISS": -3.62}, "in_HSE06": {"net_spin_moment_mu_B": 0, "atoms": [{"atom": "O284", "bonds_angstrom": {"Si192": 1.605, "Si23": 1.647}, "bond_angles_degrees": [158.1], "iao_charge": -0.9}, {"atom": "C8", "bonds_angstrom": {"O275": 1.182, "C10": 1.274}, "bond_angles_degrees": [178.0], "iao_charge": 0.49, "iao_charge_in_the_clean_stack": -0.54}, {"atom": "Si20", "bonds_angstrom": {"N7": 1.735, "C35": 1.8, "C3": 1.84, "C10": 2.252}, "bond_angles_degrees": [97.8, 104.9, 109.3, 112.2, 115.1, 115.4], "iao_charge": 1.24, "iao_charge_in_the_clean_stack": 1.17}, {"atom": "Si21", "bonds_angstrom": {"N11": 1.754, "C36": 1.84, "C4": 1.976, "C10": 2.037}, "bond_angles_degrees": [101.6, 106.3, 108.4, 108.9, 112.2, 118.0], "iao_charge": 1.17, "iao_charge_in_the_clean_stack": 1.11}, {"atom": "Si26", "bonds_angstrom": {"O233": 1.615, "N12": 1.724, "C41": 1.812, "C10": 1.966}, "bond_angles_degrees": [100.5, 104.9, 108.5, 108.9, 116.5, 118.0], "iao_charge": 1.42, "iao_charge_in_the_clean_stack": 1.07}, {"atom": "C10", "bonds_angstrom": {"C8": 1.274, "Si26": 1.966, "Si21": 2.037, "Si20": 2.252}, "bond_angles_degrees": [86.6, 103.5, 107.8, 110.7, 117.2, 127.9], "iao_charge": -0.64, "iao_charge_in_the_clean_stack": -0.55}, {"atom": "Si23", "bonds_angstrom": {"O284": 1.647, "N9": 1.743, "N7": 1.778, "C38": 1.98}, "bond_angles_degrees": [97.1, 99.4, 99.7, 99.8, 124.9, 140.5], "iao_charge": 1.44, "iao_charge_in_the_clean_stack": 1.25}, {"atom": "Si28", "bonds_angstrom": {"O233": 1.65, "N15": 1.771, "N14": 1.797, "C43": 1.846}, "bond_angles_degrees": [96.5, 102.2, 103.3, 113.3, 119.7, 121.0], "iao_charge": 1.46, "iao_charge_in_the_clean_stack": 1.26}], "new_bonds_angstrom": {"C8–C10": 1.27, "C10–Si20": 2.25, "C10–Si21": 2.04, "Si23–O284": 1.65, "Si26–O233": 1.61, "Si28–O233": 1.65, "Si192–O284": 1.61}, "broken_bonds_angstrom": {"C8–Si20": 2.52, "C8–Si21": 2.64, "C8–Si26": 2.93, "C10–Si23": 3.62, "C10–Si28": 4.68, "C10–O233": 3.05, "Si192–O233": 3.34}, "largest_move_of_a_host_atom_angstrom": {"within 5 Å": 3.0, "beyond": 0.38}, "localised_orbitals": [{"eV": 1.9, "spin": "both", "filling": 0.0, "share_on_the_near_atoms": 0.75, "largest_shares": {"C8": 0.37, "O275": 0.12, "C10": 0.11, "Si26": 0.08}}, {"eV": 2.08, "spin": "both", "filling": 0.0, "share_on_the_near_atoms": 0.67, "largest_shares": {"C8": 0.29, "O275": 0.12, "C10": 0.11, "Si21": 0.06}}], "included_correction_for_periodic_images_eV": 0.43, "near_atoms_angstrom": {"Si194": [0.47, 0.57, -0.77], "C6": [0.39, 0.04, 1.12], "O267": [-0.99, 0.52, -1.51], "O274": [1.5, -0.32, -1.65], "Si22": [-0.92, 1.19, 1.95], "Si29": [-0.03, -1.69, 1.86], "O222": [1.13, 2.07, -0.94], "Si24": [2.11, 0.49, 1.89], "N5": [-2.62, 0.7, 1.52], "N12": [-1.78, -2.09, 1.5], "N9": [-0.5, 2.85, 1.52], "Si202": [-1.85, -0.18, -2.72], "N15": [1.27, -2.87, 1.48], "C13": [2.5, 2.3, 1.35], "Si217": [2.6, 2.61, -0.48], "N1": [3.37, -0.76, 1.49], "Si23": [-1.84, 3.95, 1.71], "Si26": [-2.0, -3.69, 2.11], "O233": [-0.69, -4.5, 1.62], "Si28": [0.91, -4.51, 2.05], "O284": [-1.7, 4.79, 0.29], "N11": [-4.73, -1.51, 1.55], "N7": [-3.55, 3.5, 1.53], "Si192": [-1.87, 5.1, -1.27], "N14": [1.55, 5.21, 1.58], "C4": [4.16, -3.81, 1.27], "C38": [-1.76, 4.23, 3.66], "C41": [-2.18, -3.91, 3.89], "C10": [-3.73, -4.38, 1.48], "C43": [0.82, -4.65, 3.88], "C8": [-4.05, -4.73, 0.3], "Si21": [-5.24, -3.12, 2.02], "C3": [4.66, 4.39, 1.45], "O275": [-4.39, -5.07, -0.78], "Si20": [-4.74, 4.63, 2.11], "C36": [-5.19, -3.25, 3.86], "C35": [-4.74, 4.91, 3.89]}}, "change of HSE06's formation energy in a cell of twice the area, eV": 0.04, "higher_forms_without_the_electronic_search": {"HSE06": [{"eV_higher": 0.14, "net_spin_moment_mu_B": 0, "new_bonds_angstrom": {"C10–C38": 1.27, "Si23–O284": 1.57, "Si26–O233": 1.65, "Si28–O233": 1.65, "Si192–O284": 1.63}, "broken_bonds_angstrom": {"C10–Si26": 3.15, "C10–Si28": 3.16, "C10–O233": 2.54, "Si23–C38": 3.01, "Si192–O233": 3.48}}], "r²SCAN": [{"eV_higher": 0.47, "net_spin_moment_mu_B": 0, "new_bonds_angstrom": {"N7–C10": 1.41, "C10–C38": 1.44, "Si23–O233": 1.82, "Si23–O284": 1.56, "Si26–O233": 1.92, "Si28–O233": 1.72, "Si192–O284": 1.63}, "broken_bonds_angstrom": {"N7–Si23": 2.61, "C10–Si26": 3.21, "C10–Si28": 3.82, "C10–O233": 2.66, "Si23–C38": 2.84, "Si192–O233": 3.47}}, {"eV_higher": 0.52, "net_spin_moment_mu_B": 0, "new_bonds_angstrom": {"N9–C10": 1.55, "C10–C38": 1.36, "Si23–O284": 1.56, "Si26–O233": 1.66, "Si28–O233": 1.65, "Si192–O284": 1.65}, "broken_bonds_angstrom": {"C10–Si26": 3.5, "C10–Si28": 3.22, "C10–O233": 2.74, "Si23–C38": 3.03, "Si192–O233": 3.52}}, {"eV_higher": 0.61, "net_spin_moment_mu_B": 0, "new_bonds_angstrom": {"N7–C10": 1.56, "C10–C38": 1.37, "Si23–O284": 1.56, "Si26–O233": 1.66, "Si28–O233": 1.66, "Si192–O284": 1.64}, "broken_bonds_angstrom": {"C10–Si26": 3.21, "C10–Si28": 3.52, "C10–O233": 2.74, "Si23–C38": 3.02, "Si192–O233": 3.47}}, {"eV_higher": 1.88, "net_spin_moment_mu_B": 0, "new_bonds_angstrom": {"C10–Si192": 1.9, "C10–O284": 1.11, "Si23–O233": 2.05, "Si26–O233": 1.88, "Si28–O233": 1.84}, "broken_bonds_angstrom": {"C10–Si23": 3.2, "C10–Si26": 4.03, "C10–Si28": 3.44, "C10–O233": 2.62, "Si192–O233": 3.68}}]}}, {"charge": "+1", "formation_energy_eV": {"HSE06": -2.74, "HISS": -3.41, "r²SCAN": -2.72}, "in_HSE06": {"net_spin_moment_mu_B": 1, "atoms": [{"atom": "O284", "bonds_angstrom": {"Si192": 1.608, "Si23": 1.633}, "bond_angles_degrees": [155.9], "iao_charge": -0.9}, {"atom": "C10", "bonds_angstrom": {"C8": 1.361, "Si26": 1.849, "Si21": 1.899}, "bond_angles_degrees": [108.7, 119.7, 126.9], "iao_charge": -0.58, "iao_charge_in_the_clean_stack": -0.55}, {"atom": "C8", "bonds_angstrom": {"O275": 1.277, "C10": 1.361, "Si20": 1.911}, "bond_angles_degrees": [111.6, 121.6, 125.9], "iao_charge": 0.16, "iao_charge_in_the_clean_stack": -0.54}, {"atom": "Si21", "bonds_angstrom": {"N11": 1.752, "C36": 1.873, "C10": 1.899, "C4": 2.008}, "bond_angles_degrees": [99.4, 107.2, 107.9, 108.0, 113.9, 119.6], "iao_charge": 1.16, "iao_charge_in_the_clean_stack": 1.11}, {"atom": "Si26", "bonds_angstrom": {"O233": 1.621, "N12": 1.721, "C41": 1.836, "C10": 1.849}, "bond_angles_degrees": [100.6, 105.2, 106.4, 106.7, 118.1, 120.6], "iao_charge": 1.4, "iao_charge_in_the_clean_stack": 1.07}, {"atom": "Si23", "bonds_angstrom": {"O284": 1.633, "N9": 1.741, "N7": 1.76, "C38": 1.972}, "bond_angles_degrees": [98.2, 99.6, 100.2, 101.3, 124.0, 137.6], "iao_charge": 1.45, "iao_charge_in_the_clean_stack": 1.25}, {"atom": "Si28", "bonds_angstrom": {"O233": 1.64, "N15": 1.772, "N14": 1.798, "C43": 1.852}, "bond_angles_degrees": [96.0, 102.5, 102.8, 113.0, 119.8, 122.0], "iao_charge": 1.46, "iao_charge_in_the_clean_stack": 1.26}, {"atom": "O233", "bonds_angstrom": {"Si26": 1.621, "Si28": 1.64}, "bond_angles_degrees": [136.1], "iao_charge": -0.88, "iao_charge_in_the_clean_stack": -0.66}], "new_bonds_angstrom": {"C8–C10": 1.36, "C10–Si21": 1.9, "Si23–O284": 1.63, "Si26–O233": 1.62, "Si28–O233": 1.64, "Si192–O284": 1.61}, "broken_bonds_angstrom": {"C8–Si21": 2.67, "C8–Si26": 2.88, "C10–Si23": 3.93, "C10–Si28": 4.63, "C10–O233": 3.02, "Si192–O233": 3.31}, "largest_move_of_a_host_atom_angstrom": {"within 5 Å": 3.06, "beyond": 0.39}, "hirshfeld_spins": {"C10": 0.53, "C8": 0.11}, "hyperfine_couplings_MHz": [{"atom": "C10", "isotope": "C-13", "isotropic": 65.5, "principal_values": [-1.5, 1.3, 196.7]}, {"atom": "Si20", "isotope": "Si-29", "isotropic": -52.0, "principal_values": [-62.9, -46.7, -46.4]}, {"atom": "O275", "isotope": "O-17", "isotropic": -42.2, "principal_values": [-55.7, -37.1, -33.7]}, {"atom": "C8", "isotope": "C-13", "isotropic": 13.1, "principal_values": [-2.5, 7.9, 34.1]}], "localised_orbitals": [{"eV": 1.44, "spin": "down", "filling": 0.0, "share_on_the_near_atoms": 0.75, "largest_shares": {"C10": 0.45, "C8": 0.13}}, {"eV": 2.29, "spin": "up", "filling": 0.0, "share_on_the_near_atoms": 0.76, "largest_shares": {"C8": 0.42, "O275": 0.13, "C10": 0.09}}, {"eV": 2.44, "spin": "down", "filling": 0.0, "share_on_the_near_atoms": 0.74, "largest_shares": {"C8": 0.38, "C10": 0.13, "O275": 0.11}}], "included_correction_for_periodic_images_eV": 0.09, "near_atoms_angstrom": {"Si194": [0.46, 0.56, -0.76], "C6": [0.4, 0.05, 1.13], "O267": [-1.01, 0.51, -1.48], "O274": [1.48, -0.34, -1.65], "Si22": [-0.91, 1.19, 1.94], "Si29": [0.0, -1.66, 1.87], "O222": [1.12, 2.06, -0.95], "Si24": [2.12, 0.49, 1.89], "N12": [-1.72, -2.0, 1.52], "N5": [-2.6, 0.71, 1.52], "N9": [-0.49, 2.84, 1.52], "Si202": [-1.88, -0.2, -2.68], "N15": [1.3, -2.85, 1.48], "C13": [2.28, 1.35], "Si217": [2.58, 2.6, -0.48], "N1": [3.38, -0.75, 1.5], "Si26": [-1.99, -3.61, 2.06], "Si23": [-1.85, 3.91, 1.71], "O233": [-0.68, -4.45, 1.6], "Si28": [0.91, -4.49, 2.03], "O284": [-1.71, 4.79, 0.34], "N7": [-3.53, 3.42, 1.51], "N11": [-4.73, -1.41, 1.56], "C10": [-3.64, -3.96, 1.3], "Si192": [-1.92, 5.13, -1.22], "N14": [1.55, 5.23, 1.57], "C4": [4.19, -3.8, 1.26], "C38": [-1.76, 4.23, 3.65], "C41": [-2.17, -3.9, 3.87], "C43": [0.83, -4.64, 3.87], "Si21": [-5.18, -3.06, 1.95], "C8": [-4.03, -5.11, 0.69], "O275": [-4.38, -5.23, -0.53], "Si20": [-4.75, 4.58, 1.95], "C36": [-5.18, -3.23, 3.81]}}, "change of HSE06's formation energy in a cell of twice the area, eV": -0.1, "higher_forms_without_the_electronic_search": {"r²SCAN": [{"eV_higher": 0.39, "net_spin_moment_mu_B": 1, "new_bonds_angstrom": {"C8–C10": 1.36, "C10–Si20": 1.92, "Si23–O284": 1.64, "Si26–O233": 1.61, "Si28–O233": 1.63, "Si192–O284": 1.61}, "broken_bonds_angstrom": {"C8–Si20": 2.61, "C8–Si26": 2.77, "C10–Si23": 3.07, "C10–Si28": 4.36, "C10–O233": 2.75, "Si192–O233": 3.27}}, {"eV_higher": 0.63, "net_spin_moment_mu_B": 1, "new_bonds_angstrom": {"C10–C38": 1.35, "Si23–O284": 1.58, "Si26–O233": 1.64, "Si28–O233": 1.65, "Si192–O284": 1.62}, "broken_bonds_angstrom": {"C10–Si26": 3.18, "C10–Si28": 2.89, "C10–O233": 2.5, "Si23–C38": 2.95, "Si192–O233": 3.44}}, {"eV_higher": 0.68, "net_spin_moment_mu_B": 1, "new_bonds_angstrom": {"C10–C38": 1.35, "Si23–O284": 1.58, "Si26–O233": 1.65, "Si28–O233": 1.64, "Si192–O284": 1.62}, "broken_bonds_angstrom": {"C10–Si26": 2.87, "C10–Si28": 3.19, "Si23–C38": 2.94, "Si192–O233": 3.43}}, {"eV_higher": 1.33, "net_spin_moment_mu_B": 1, "new_bonds_angstrom": {"C10–O284": 1.35, "Si26–O233": 1.63, "Si192–O284": 1.68}, "broken_bonds_angstrom": {"C10–Si26": 2.76, "Si192–O233": 2.87}}, {"eV_higher": 2.22, "net_spin_moment_mu_B": 1, "new_bonds_angstrom": {"C10–Si192": 1.93, "C10–O284": 1.17, "Si26–O233": 1.7, "Si28–O233": 1.7}, "broken_bonds_angstrom": {"C10–Si26": 3.57, "C10–Si28": 3.24, "C10–O233": 2.34, "Si192–O233": 3.42}}, {"eV_higher": 3.75, "net_spin_moment_mu_B": 1, "new_bonds_angstrom": {"N9–O284": 1.38, "Si23–O284": 1.69}}]}}, {"charge": "0", "formation_energy_eV": {"HSE06": -2.13, "HISS": -2.5, "r²SCAN": -2.13}, "in_HSE06": {"net_spin_moment_mu_B": 0, "atoms": [{"atom": "O284", "bonds_angstrom": {"C6": 1.42, "Si194": 1.601}, "bond_angles_degrees": [140.3], "iao_charge": -0.66}, {"atom": "C6", "bonds_angstrom": {"O284": 1.42, "Si22": 1.915, "Si29": 1.922, "Si24": 1.935}, "bond_angles_degrees": [99.5, 107.6, 110.5, 110.6, 111.4, 116.8], "iao_charge": -0.56, "iao_charge_in_the_clean_stack": -1.04}, {"atom": "Si194", "bonds_angstrom": {"O284": 1.601, "O274": 1.608, "O267": 1.615, "O222": 1.623}, "bond_angles_degrees": [104.0, 104.2, 104.6, 112.3, 113.0, 118.6], "iao_charge": 1.8, "iao_charge_in_the_clean_stack": 1.64}], "new_bonds_angstrom": {"C6–O284": 1.42, "Si194–O284": 1.6}, "broken_bonds_angstrom": {"C6–Si194": 2.84}, "largest_move_of_a_host_atom_angstrom": {"within 5 Å": 0.79, "beyond": 0.51}, "included_correction_for_periodic_images_eV": 0.0, "near_atoms_angstrom": {"O284": [0.0, 0.0, 0.0], "C6": [0.3, -0.07, 1.39], "Si194": [0.42, 0.82, -1.31], "O274": [1.53, -0.1, -2.02], "O267": [-0.94, 0.94, -2.17], "Si22": [-0.99, 1.18, 2.05], "Si29": [-0.13, -1.85, 1.98], "O222": [1.16, 2.26, -1.12], "Si24": [2.09, 0.41, 1.92], "N5": [-2.64, 0.66, 1.55], "N12": [-1.81, -2.25, 1.51], "N9": [-0.56, 2.87, 1.58], "C13": [2.46, 2.21, 1.33], "N15": [1.15, -3.03, 1.53], "Si202": [-1.92, 0.03, -3.1], "N1": [3.33, -0.84, 1.49], "Si217": [2.6, 2.66, -0.48]}}, "change of HSE06's formation energy in a cell of twice the area, eV": 0.0, "higher_forms_without_the_electronic_search": {"HSE06": [{"eV_higher": 0.3, "net_spin_moment_mu_B": 0, "new_bonds_angstrom": {"C8–C10": 1.36, "C10–Si21": 1.82, "Si23–O284": 1.64, "Si26–O233": 1.64, "Si28–O233": 1.64, "Si192–O284": 1.61}, "broken_bonds_angstrom": {"C8–Si21": 2.64, "C8–Si26": 2.81, "C10–Si23": 3.94, "C10–Si28": 4.64, "C10–O233": 3.02, "Si192–O233": 3.31}}], "r²SCAN": [{"eV_higher": 0.09, "net_spin_moment_mu_B": 0, "new_bonds_angstrom": {"C8–C10": 1.36, "C10–Si20": 1.84, "Si23–O284": 1.64, "Si26–O233": 1.64, "Si28–O233": 1.63, "Si192–O284": 1.61}, "broken_bonds_angstrom": {"C8–Si20": 2.61, "C8–Si26": 2.73, "C10–Si23": 3.12, "C10–Si28": 4.38, "C10–O233": 2.77, "Si192–O233": 3.32}}, {"eV_higher": 0.65, "net_spin_moment_mu_B": 0, "new_bonds_angstrom": {"C10–O284": 1.4, "Si26–O233": 1.6, "Si192–O284": 1.63}, "broken_bonds_angstrom": {"C10–Si26": 2.73, "Si192–O233": 2.87}}, {"eV_higher": 0.72, "net_spin_moment_mu_B": 0, "new_bonds_angstrom": {"C10–Si25": 2.16, "C10–C38": 1.48, "Si23–O284": 1.59, "Si26–O233": 1.64, "Si28–O233": 1.66, "Si192–O284": 1.61}, "broken_bonds_angstrom": {"C10–Si26": 3.4, "C10–Si28": 2.69, "C10–O233": 2.52, "Si23–C38": 2.87, "Si192–O233": 3.46}}, {"eV_higher": 1.75, "net_spin_moment_mu_B": 0, "new_bonds_angstrom": {"C10–Si192": 1.88, "C10–O284": 1.22, "Si26–O233": 1.67, "Si28–O233": 1.67}, "broken_bonds_angstrom": {"C10–Si26": 3.48, "C10–Si28": 3.14, "C10–O233": 2.32, "Si192–O233": 3.27}}, {"eV_higher": 2.57, "net_spin_moment_mu_B": 0, "new_bonds_angstrom": {"N9–O284": 1.43, "Si22–O284": 1.66}, "broken_bonds_angstrom": {"N9–Si22": 2.56}}, {"eV_higher": 2.93, "net_spin_moment_mu_B": 0, "new_bonds_angstrom": {"N9–O284": 1.49, "Si23–O284": 1.73}}, {"eV_higher": 4.54, "net_spin_moment_mu_B": 0, "new_bonds_angstrom": {"Si217–O284": 1.7, "O222–O284": 1.49}}]}}, {"charge": "−1", "formation_energy_eV": {"HSE06": 0.9, "HISS": 0.88, "r²SCAN": 0.16}, "in_HSE06": {"net_spin_moment_mu_B": 1, "atoms": [{"atom": "O284", "bonds_angstrom": {"Si194": 1.57, "Si22": 1.72}, "bond_angles_degrees": [148.1], "iao_charge": -0.91}, {"atom": "C6", "bonds_angstrom": {"Si29": 1.819, "Si24": 1.828, "Si22": 1.886}, "bond_angles_degrees": [116.3, 117.0, 121.6], "iao_charge": -0.87, "iao_charge_in_the_clean_stack": -1.04}, {"atom": "Si194", "bonds_angstrom": {"O284": 1.57, "O267": 1.632, "O222": 1.641, "O274": 1.647}, "bond_angles_degrees": [99.0, 100.8, 103.5, 112.7, 119.5, 122.4], "iao_charge": 1.8, "iao_charge_in_the_clean_stack": 1.64}], "new_bonds_angstrom": {"Si22–O284": 1.72, "Si194–O284": 1.57}, "broken_bonds_angstrom": {"C6–Si194": 3.28}, "largest_move_of_a_host_atom_angstrom": {"within 5 Å": 1.21, "beyond": 0.48}, "hirshfeld_spins": {"C6": 0.59}, "hyperfine_couplings_MHz": [{"atom": "C6", "isotope": "C-13", "isotropic": 90.1, "principal_values": [22.5, 23.0, 224.8]}, {"atom": "O284", "isotope": "O-17", "isotropic": -27.6, "principal_values": [-52.1, -15.4, -15.3]}, {"atom": "Si29", "isotope": "Si-29", "isotropic": 38.3, "principal_values": [35.0, 38.8, 41.0]}, {"atom": "Si24", "isotope": "Si-29", "isotropic": 38.4, "principal_values": [36.2, 38.2, 40.6]}], "localised_orbitals": [{"eV": 0.72, "spin": "up", "filling": 1.0, "share_on_the_near_atoms": 0.57, "largest_shares": {"C6": 0.38, "C37": 0.13}}, {"eV": 3.38, "spin": "down", "filling": 0.0, "share_on_the_near_atoms": 0.72, "largest_shares": {"C6": 0.49}}], "included_correction_for_periodic_images_eV": 0.07, "near_atoms_angstrom": {"O284": [-0.74, 1.0, -0.1], "C6": [0.43, -0.2, 1.6], "Si194": [0.17, 1.17, -1.37], "Si22": [-0.91, 1.13, 1.61], "O274": [1.28, 0.04, -1.82], "Si29": [-0.08, -1.9, 1.98], "Si24": [2.14, 0.38, 1.92], "O267": [-0.95, 1.11, -2.56], "O222": [1.16, 2.47, -1.26], "N5": [-2.68, 0.61, 1.53], "N12": [-1.78, -2.28, 1.51], "N9": [-0.5, 2.93, 1.58], "C13": [2.47, 2.21, 1.3], "N15": [1.19, -3.08, 1.53], "Si217": [2.6, 2.7, -0.51], "N1": [3.38, -0.87, 1.49], "Si202": [-1.98, 0.09, -3.26]}}, "change of HSE06's formation energy in a cell of twice the area, eV": 0.01, "higher_forms_without_the_electronic_search": {"r²SCAN": [{"eV_higher": 0.25, "net_spin_moment_mu_B": 1, "new_bonds_angstrom": {"C8–C10": 1.41, "C10–Si21": 1.79, "Si23–O284": 1.63, "Si26–O233": 1.65, "Si28–O233": 1.63, "Si192–O284": 1.61}, "broken_bonds_angstrom": {"C8–Si21": 2.62, "C8–Si26": 2.77, "C10–Si23": 3.97, "C10–Si28": 4.62, "C10–O233": 3.01, "Si192–O233": 3.28}}, {"eV_higher": 0.38, "net_spin_moment_mu_B": 1, "new_bonds_angstrom": {"C10–C38": 1.51, "Si23–O284": 1.61, "Si26–O233": 1.63, "Si28–O233": 1.69, "Si192–O284": 1.6}, "broken_bonds_angstrom": {"C10–Si26": 2.99, "C10–O233": 2.39, "Si23–C38": 2.78, "Si192–O233": 3.3}}, {"eV_higher": 1.47, "net_spin_moment_mu_B": 1, "new_bonds_angstrom": {"Si23–O284": 1.65, "Si26–O233": 1.64, "Si192–O284": 1.6}, "broken_bonds_angstrom": {"C10–Si26": 2.45, "Si23–C38": 2.8, "Si192–O233": 3.02}}, {"eV_higher": 1.52, "net_spin_moment_mu_B": 1, "new_bonds_angstrom": {"Si22–O284": 1.74, "Si194–O284": 1.78}}, {"eV_higher": 2.2, "net_spin_moment_mu_B": 1, "new_bonds_angstrom": {"Si25–O284": 1.74, "Si217–O284": 1.82}}]}}, {"charge": "−2", "formation_energy_eV": {"HSE06": 3.5, "HISS": 3.94, "r²SCAN": 2.33}, "in_HSE06": {"net_spin_moment_mu_B": 0, "atoms": [{"atom": "O284", "bonds_angstrom": {"Si194": 1.579, "Si22": 1.693}, "bond_angles_degrees": [130.7], "iao_charge": -0.92}, {"atom": "C6", "bonds_angstrom": {"Si29": 1.784, "Si24": 1.785, "Si22": 1.846}, "bond_angles_degrees": [116.0, 116.0, 116.4], "iao_charge": -1.23, "iao_charge_in_the_clean_stack": -1.04}, {"atom": "Si194", "bonds_angstrom": {"O284": 1.579, "O222": 1.646, "O267": 1.652, "O274": 1.655}, "bond_angles_degrees": [96.7, 97.5, 98.7, 111.0, 119.7, 134.8], "iao_charge": 1.79, "iao_charge_in_the_clean_stack": 1.64}, {"atom": "Si22", "bonds_angstrom": {"O284": 1.693, "C6": 1.846, "N5": 1.852, "N9": 1.863}, "bond_angles_degrees": [91.9, 92.2, 94.4, 117.9, 119.8, 121.6], "iao_charge": 1.37, "iao_charge_in_the_clean_stack": 1.24}, {"atom": "C37", "bonds_angstrom": {"Si50": 1.825, "Si49": 1.833, "Si55": 1.834}, "bond_angles_degrees": [109.8, 110.4, 110.6], "iao_charge": -1.12, "iao_charge_in_the_clean_stack": -1.08}], "new_bonds_angstrom": {"Si22–O284": 1.69, "Si194–O284": 1.58}, "broken_bonds_angstrom": {"C6–Si194": 3.08, "Si22–C37": 2.46}, "largest_move_of_a_host_atom_angstrom": {"within 5 Å": 1.3, "beyond": 0.5}, "localised_orbitals": [{"eV": 2.18, "spin": "both", "filling": 1.0, "share_on_the_near_atoms": 0.62, "largest_shares": {"C6": 0.48, "C37": 0.12}}], "included_correction_for_periodic_images_eV": 0.25, "near_atoms_angstrom": {"C6": [0.42, -0.17, 1.39], "O284": [-0.99, 1.23, -0.28], "Si194": [0.14, 1.14, -1.38], "Si22": [-0.9, 1.12, 1.4], "O274": [1.26, 0.0, -1.82], "Si29": [-0.07, -1.8, 1.93], "Si24": [2.05, 0.36, 1.89], "O222": [1.17, 2.42, -1.27], "O267": [-0.86, 1.02, -2.68], "N5": [-2.68, 0.61, 1.52], "N12": [-1.79, -2.26, 1.51], "N9": [-0.5, 2.93, 1.58], "C13": [2.46, 2.21, 1.31], "N15": [1.19, -3.06, 1.53], "Si217": [2.59, 2.68, -0.5], "N1": [3.37, -0.86, 1.5], "Si202": [-1.98, 0.05, -3.32], "C37": [-0.93, 1.13, 3.86], "Si49": [-1.33, -0.55, 4.45], "Si55": [0.75, 1.6, 4.44], "Si50": [-2.17, 2.33, 4.46]}}, "change of HSE06's formation energy in a cell of twice the area, eV": 0.12, "higher_forms_without_the_electronic_search": {"r²SCAN": [{"eV_higher": 0.52, "net_spin_moment_mu_B": 0, "new_bonds_angstrom": {"Si23–O284": 1.62, "Si192–O284": 1.7}, "broken_bonds_angstrom": {"Si23–C38": 2.76}}, {"eV_higher": 0.74, "net_spin_moment_mu_B": 0, "new_bonds_angstrom": {"C10–C38": 1.61, "Si23–O284": 1.62, "Si26–O233": 1.69, "Si28–O233": 1.7, "Si192–O284": 1.59}, "broken_bonds_angstrom": {"C10–O233": 2.35, "Si23–C38": 2.69, "Si192–O233": 3.17}}, {"eV_higher": 0.83, "net_spin_moment_mu_B": 0, "new_bonds_angstrom": {"C10–Si25": 2.05, "C10–C38": 1.59, "Si23–O284": 1.63, "Si26–O233": 1.61, "Si28–O233": 1.7, "Si192–O284": 1.59}, "broken_bonds_angstrom": {"C10–Si26": 3.25, "C10–O233": 2.54, "Si23–C38": 2.75, "Si192–O233": 3.29}}, {"eV_higher": 1.49, "net_spin_moment_mu_B": 0, "new_bonds_angstrom": {"Si25–O284": 1.66, "Si217–O284": 1.69}}]}}], "to_add_to_HSE06's_formation_energies_eV": {"with O from amorphous SiO₂ that is in equilibrium with the element Si": 4.29}, "agreement_of_the_functionals": {"formation_energies_of_one_sign": "5 of 5"}, "run_times": ["r²SCAN relaxation in our DFT code (283 atoms): 42 s on 16 vCPUs (AMD EPYC).", "search of the defect's forms with the learned potential PET-MAD, 2 runs (284 atoms): 1,167 to 1,618 s each on 16 vCPUs (Intel Xeon).", "r²SCAN single point with a search for lower states in our DFT code (283 atoms): 96 s on 16 vCPUs (AMD EPYC).", "r²SCAN rough single points on the proposed forms in our DFT code, 8 runs (284 atoms): 53 to 132 s each on 16 vCPUs (AMD EPYC 9755, Intel Xeon 6975P-C).", "r²SCAN relaxation in our DFT code, 46 runs (283 to 284 atoms): 10 to 37 s each on one H100.", "relaxations with a learned potential, and not DFT, 9 runs (284 atoms): 7 to 19 s each on one shared H100.", "r²SCAN single point with a search for lower states in our DFT code, 6 runs (284 atoms): 11 to 19 s each on one H100.", "HSE06 relaxation in our DFT code (283 atoms): 272 s on 16 vCPUs (AMD EPYC).", "HSE06 single point with a search for lower states in our DFT code, 11 runs (283 to 284 atoms): 31 to 67 s each on one H100.", "HSE06 relaxation in our DFT code, 12 runs (284 to 567 atoms): 13 to 80 s each on one H100.", "HISS single point with a search for lower states in our DFT code, 5 runs (284 atoms): 50 to 78 s each on one H100.", "HISS single point with a search for lower states in our DFT code (283 atoms): 56 s on one H200.", "TASK single point with a search for lower states in our DFT code, 5 runs (284 atoms): 11 to 18 s each on one H100.", "TASK single point with a search for lower states in our DFT code (283 atoms): 86 s on 16 vCPUs (AMD EPYC).", "HSE06 relaxation in our DFT code (566 atoms): 36 s on one H200."]}